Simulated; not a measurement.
{"formula": "Ca2AuSn", "space_group": "Fm-3m", "property": "orbital make-up of the electronic states", "method": {"name": "r²SCAN, with Löwdin's projections of the states", "program": "our DFT code", "known_error": "In our tests on 61 crystals, our DFT code and VASP agreed within 0.05 eV on a centre and 1 point on a share nine times in ten, but another choice of orbitals often changes a share by 10 to 60% of itself, and typically moves a centre by 0.1 eV, or by 0.3 for an early metal's d and 0.7 for a metal's p."}, "notes": ["Our DFT code projects the states on free atoms' orbitals, made orthogonal by Löwdin's method, and our own script averages over energy, so counts and shares are approximate.", "A shell's centre is the mean energy of the middle 80% of its filled states, over all its element's atoms, and its marks are the means around their 10% and 90% points. Its count includes its share of the bonds, so a formally empty shell has one too.", "Energies are from the Fermi level, and states are counted down to −12 eV, or −17 for Sn 5s and Sn 5p. A shell may have gaps between its marks, so its centre is a mean and needn't be a level. Weight in a distant band can pull a mark far out, and the centre too.", "Densities of states are of both spins, and are converged to about 5%, except beside narrow peaks and in dips. Those at the Fermi level are averaged over about 0.1 eV, so beside a steep edge they take in its tail.", "The rest of the states lies in shells that aren't named, such as most elements' outer s, or in no orbital, as between the atoms. Most metals' empty p shells aren't projected on, so their neighbours' counts and shares take in part of that weight.", "The empty d shell of Ca is projected on for the shares, and not for the counts.", "The d shell of Ca is wide enough to take in part of the neighbours' states, so its weight at the Fermi level can be too high.", "These states are calculated without spin–orbit coupling, which would split Au 5d and Sn 5p."], "caution": "The crystal's structure or ground state is in some doubt; see the notes after the results.", "values": {"filled_shells": {"Au 5d": {"electrons_per_atom": 9.8, "centre_eV": -4.13, "lower_mark_eV": -4.3, "upper_mark_eV": -3.8}, "Sn 5s": {"electrons_per_atom": 1.7, "centre_eV": -7.0, "lower_mark_eV": -7.6, "upper_mark_eV": -3.9}, "Sn 5p": {"electrons_per_atom": 4.0, "centre_eV": -1.46, "lower_mark_eV": -4.2, "upper_mark_eV": -0.3}}, "states_at_the_fermi_level_per_eV_per_atom": 0.47, "mean_states_per_eV_per_atom_in_ranges_from_the_fermi_level": {"−1.5 to 0 eV": 0.64, "−0.3 to 0 eV": 0.45, "0 to 0.3 eV": 0.45, "0 to 1.5 eV": 0.27}, "shares_at_the_fermi_level_percent": {"Sn 5p": 45, "Ca 3d": 33, "Au 5d": 5, "Sn 5s": 1, "the rest": 15}, "states_at_the_fermi_level_per_eV_per_atom_of_its_element": {"Ca 3d": 0.31, "Au 5d": 0.099, "Sn 5s": 0.014, "Sn 5p": 0.85}}, "structure": {"cell": {"a": 7.45}, "sites": [["Ca", "8c", 0.25, 0.25, 0.25], ["Au", "4a", 0, 0, 0], ["Sn", "4b", 0.5, 0.5, 0.5]], "relaxed_in": "r²SCAN", "starting_structure": "a calculated one from the Alexandria database"}, "ground_state": {"method": "r²SCAN", "program": "our DFT code", "energy_above_hull_meV_per_atom": 50, "magnetic_order": "none"}, "notes_on_the_results": {"notes": ["Within 1.5 eV of the Fermi level the density of states, per eV and atom and averaged over about 0.1 eV, is highest (1.01) at −1.25 eV. It stays above half of that from −1.48 to −0.23 eV. Within 1.5 eV of the Fermi level it is lowest (0.068) at +1.00 eV.", "The remaining notes are on the crystal's structure and ground state.", "Another structure of this formula, one from Alexandria in space group P4/mmm, lies 14 meV per atom below the crystal."]}, "run_times": {"this_property": ["Our DFT code, r²SCAN single point with density of states, 2 runs (4 atoms, 8×8×8 k-mesh, 15×15×15 k-mesh for the density of states): 17 to 21 s each on 4 vCPUs (Intel Xeon).", "Of these, the runs added for the analysis of the shells (methods run: r²SCAN) used 68 vCPU-seconds.", "Of these, the runs added for the analysis of the Fermi level (methods run: r²SCAN) used 84 vCPU-seconds.", "A calculation may also rest on runs that weren't added for it."]}}